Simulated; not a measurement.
{"formula": "SrCa3Rh", "space_group": "Pm", "property": "orbital make-up of the electronic states", "method": {"name": "r²SCAN, with Löwdin's projections of the states", "program": "our DFT code", "known_error": "In our tests on 61 crystals, our DFT code and VASP agreed within 0.05 eV on a centre and 1 point on a share nine times in ten, but another choice of orbitals often changes a share by 10 to 60% of itself, and typically moves a centre by 0.1 eV, or by 0.3 for an early metal's d and 0.7 for a metal's p."}, "notes": ["Our DFT code projects the states on free atoms' orbitals, made orthogonal by Löwdin's method, and our own script averages over energy, so counts and shares are approximate.", "A shell's centre is the mean energy of the middle 80% of its filled states, over all its element's atoms, and its marks are the means around their 10% and 90% points. Its count includes its share of the bonds, so a formally empty shell has one too.", "Energies are from the Fermi level, and states are counted down to −12 eV. A shell may have gaps between its marks, so its centre is a mean and needn't be a level. Weight in a distant band can pull a mark far out, and the centre too.", "Densities of states are of both spins, and are converged to about 5%, except beside narrow peaks and in dips. Those at the Fermi level are averaged over about 0.1 eV, so beside a steep edge they take in its tail.", "The rest of the states lies in shells that aren't named, such as most elements' outer s, or in no orbital, as between the atoms. Most metals' empty p shells aren't projected on, so their neighbours' counts and shares take in part of that weight.", "The empty d shells of Sr and Ca are projected on for the shares, and not for the counts.", "The d shells of Sr and Ca are wide enough to take in part of the neighbours' states, so their weight at the Fermi level can be too high."], "caution": "The crystal's structure or ground state is in some doubt; see the notes after the results.", "values": {"filled_shells": {"Rh 4d": {"electrons_per_atom": 9.1, "centre_eV": -1.72, "lower_mark_eV": -2.1, "upper_mark_eV": -1.3}}, "states_at_the_fermi_level_per_eV_per_atom": 0.57, "mean_states_per_eV_per_atom_in_ranges_from_the_fermi_level": {"−1.5 to 0 eV": 0.68, "−0.3 to 0 eV": 0.61, "0 to 0.3 eV": 0.6, "0 to 1.5 eV": 0.97}, "shares_at_the_fermi_level_percent": {"Ca 3d": 39, "Sr 4d": 22, "Rh 4d": 7, "the rest": 31}, "states_at_the_fermi_level_per_eV_per_atom_of_its_element": {"Sr 4d": 0.62, "Ca 3d": 0.37, "Rh 4d": 0.21}}, "structure": {"cell": {"a": 9.066, "b": 4.081, "c": 9.691, "beta": 101.43}, "sites": [["Sr", "1a", 0, 0, 0], ["Sr", "1b", 0.4236, 0.5, 0.1418], ["Ca", "1a", 0.2104, 0, 0.4108], ["Ca", "1a", 0.3526, 0, 0.7873], ["Ca", "1a", 0.5996, 0, 0.5195], ["Ca", "1b", 0.0165, 0.5, 0.6409], ["Ca", "1b", 0.662, 0.5, 0.8518], ["Ca", "1b", 0.8122, 0.5, 0.2464], ["Rh", "1a", 0.6539, 0, 0.0572], ["Rh", "1b", 0.3825, 0.5, 0.5869]], "relaxed_in": "r²SCAN", "starting_structure": "a calculated one from the Alexandria database"}, "ground_state": {"method": "r²SCAN", "program": "our DFT code", "energy_above_hull_meV_per_atom": 43, "magnetic_order": "ferromagnetic", "kind_of_order_is_decided_in_this_method": false}, "notes_on_the_results": {"notes": ["Within 1.5 eV of the Fermi level the density of states, per eV and atom and averaged over about 0.1 eV, is highest (1.83) at the lower end of that range. Within 1.5 eV of the Fermi level it is lowest (0.55) at −0.70 eV.", "The remaining notes are on the crystal's structure and ground state.", "The magnetic order is undecided, since no order with opposed spins was tried. DFT often gives a metal weak moments that the real one lacks, so this one's may not be real."]}, "run_times": {"this_property": ["Our DFT code, r²SCAN single point with density of states, 4 runs (10 atoms, 144 k-points, 896-point k-mesh for the density of states, spin-polarised): 4.5 to 12 min each on 16 vCPUs, summing to 36 min.", "Of these, the runs added for the analysis of the shells (methods run: r²SCAN) used 5.4 vCPU-hours.", "Of these, the runs added for the analysis of the Fermi level (methods run: r²SCAN) used 4.3 vCPU-hours.", "A calculation may also rest on runs that weren't added for it."]}}